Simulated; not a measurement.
{"formula": "HgCdS2", "space_group": "Pmn2_1", "property": "point defect", "of": {"defect": "N on S's site", "site": ["S", "2a", 0, 0.4207, 0.1242]}, "method": {"name": "r²SCAN+rVV10 supercell at one k-point, searched from several starting structures in PBEsol, corrected for its size, and set against HSE06's band edges", "program": "VASP 6.6.1, with our DFT code for the band edges and the permittivity, and pydefect 0.10.1 for the correction", "known_error": "Twenty-four acceptors' levels were 0.26 eV from measured ones on average, and mostly too deep; formation energies were 0.5 eV off for Schottky and Frenkel pairs, nearly all in halides, and a like calculation of neutral oxygen vacancies was 0.8 eV off."}, "notes": ["Charges from +3 to −1 were calculated, in a supercell of 48 atoms whose images lie 9.9 Å apart. There, at one mean-value k-point, away from Γ, VASP relaxed 17 defect structures with PBEsol, and then, with r²SCAN+rVV10, the best at each charge that the defect held. A relaxation stops, often at its first step in the second functional, once it is predicted to gain under 4 meV more in the first or 8 meV in the second, and that gain is counted. One that runs out of steps may have up to 50 meV left. The size correction (after Kumagai and Oba) uses a static permittivity of 12.4 to 14.1 by axis. Of two sites it is on the one that is lowest at a charge of −1, by 0.01 eV in PBEsol. Its other charges were started only there, and on another site its levels may differ.", "N₂ is taken as no richer than at 1000 K and 1 bar, and all else is at 0 K.", "The remaining notes are on the crystal's structure and ground state.", "Without spin–orbit coupling, a narrow gap in r²SCAN+rVV10 of a compound of Sb, Te, Hg or Tl can be too wide as well as too narrow."], "caution": "Some of these results are doubtful; see the notes after them.", "structure": {"cell": {"a": 4.162, "b": 7.18, "c": 6.78}, "sites": [["Hg", "2a", 0, 0.0849, 0], ["Cd", "2a", 0, 0.4174, 0.4981], ["S", "2a", 0, 0.0846, 0.6222], ["S", "2a", 0, 0.4207, 0.1242]], "relaxed_in": "r²SCAN+rVV10", "starting_structure": "a calculated one from the Alexandria database"}, "values": {"host_band_gap_eV": 1.24, "stable_charges": null, "transition_levels": [{"charges": "+3/+2", "above_valence_band_eV": 0.12, "below_conduction_band_eV": 1.12}, {"charges": "+2/+1", "above_valence_band_eV": null, "below_conduction_band_eV": null}, {"charges": "+1/-1", "above_valence_band_eV": null, "below_conduction_band_eV": null}], "formation_energy_with_fermi_level_at_valence_band_top_eV": {"+3": 3.26, "+2": 3.38, "+1": null, "-1": 4.67}, "formation_energy_with_fermi_level_in_mid_gap_eV": null, "growth_for_these_energies": {"favours_the_defect": "most", "chemical_potentials_from_elements_at_0_K_eV": {"N": -1.03, "S": -0.48}, "in_equilibrium_with": ["the phases into which the crystal would decompose, in its place", "elemental Hg", "N₂ gas at 1000 K and 1 bar", "solid CdS from the Materials Project"]}, "unpaired_electrons": {"+3": 2, "+2": 1, "+1": 0, "-1": 0}}, "ground_state": {"method": "r²SCAN+rVV10", "program": "our DFT code", "energy_above_hull_meV_per_atom": 25, "magnetic_order": "none"}, "notes_on_the_results": {"notes": ["Aligned by the mean electrostatic potential, HSE06's valence-band top lies 0.35 eV below r²SCAN+rVV10's, and its conduction-band bottom 0.28 eV above r²SCAN+rVV10's, whose gap is 0.61 eV with the supercell's settings. These values leave out spin–orbit coupling, which narrows the ground state's gap by 0.02 eV. Unless it is said below, a deep level stays put while those edges move, so its depth changes by that edge's shift.", "At a charge of −1, it has 1 Hg at 2.16 Å and 3 Cd at 2.18 Å, where S had 3 Cd at 2.53 Å and 1 Hg at 2.55 Å. At a charge of +2, with one unpaired electron and 71% of the atoms' spin on one N, it has 1 S at 1.65 Å and 2 Cd at 2.26 Å, where S had 3 Cd at 2.53 Å and 1 Hg at 2.55 Å (of which 1 Hg is now 4.49 Å away and 1 Cd is now 3.03 Å away), and lies 1.3 Å off the site, and one S atom has moved 1.5 Å towards the defect's site. At a charge of +3, with two unpaired electrons and 83% of the atoms' spin on one N and one S, it has 1 S at 1.57 Å and 2 Cd at 2.33 to 2.36 Å, where S had 3 Cd at 2.53 Å and 1 Hg at 2.55 Å (of which 1 Hg is now 4.26 Å away and 1 Cd is now 3.20 Å away), and lies 1.1 Å off the site, and one S atom has moved 1.7 Å towards the defect's site.", "At a charge of +1 it or the atoms near it can rearrange, but the best such structure that was found misses being stable by 0.11 eV where it comes nearest: it has 1 S at 1.77 Å and 3 Cd at 2.25 Å, where S had 3 Cd at 2.53 Å and 1 Hg at 2.55 Å (of which 1 Hg is now 4.34 Å away), and lies 1.2 Å off the site, and one S atom has moved 1.2 Å towards the defect's site.", "These energies put the crystal 25 meV per atom above its competing phases of other formulas, which is within the functional's error, so it is taken as level with them, which narrows the chemical potentials' range or fixes them.", "That near the valence-band top, and at so high a charge, (+3/+2) may not lie in the gap at all, given the error of the correction for the cell's size.", "The closed shell at a charge of +1 came out unstable beside a stable open one, from whose structure it wasn't started. So a lower form or spin of it may have been missed, and its energy and levels aren't settled. That charge may be the lowest in mid-gap, so the energy there isn't settled.", "These numbers aren't settled, and are only for information. The charges that came out stable are +3, +2 and −1. With the Fermi level at the valence-band top, the formation energy came out at 3.92 eV at a charge of +1. Counted from the valence-band top, the runs put the level (+2/−1) at 0.43 eV. In mid-gap the formation energy came out at 4.05 eV.", "The level (+3/+2) lies inside r²SCAN's own valence band, and would leave the gap if it moved with that edge to HSE06's. Each charge's spin was chosen in PBEsol, at a k-point that splits degenerate levels, so a higher one may be the true one. Only the nearest neighbours are listed, so longer bonds may be left out."]}, "run_times": {"this_property": ["Our DFT code, r²SCAN single point, 2 runs (8 atoms): 9 s (54 k-points) and 19 s (180 k-points) on 4 vCPUs (AMD EPYC).", "Our DFT code, r²SCAN single point with band energies (8 atoms, 128 k-points, bands at 142 k-points): 17 s on 16 vCPUs (AMD EPYC).", "Our DFT code, r²SCAN single point with band energies, 2 runs (8 atoms, bands at 4 k-points): 15 s (108 k-points) and 17 s (128 k-points) on 4 vCPUs (AMD EPYC).", "Our DFT code, HSE06 single point (8 atoms, 108 k-points): 58 s on 16 vCPUs (AMD EPYC).", "Our DFT code, r²SCAN DFPT Γ-point phonons, permittivity and Born charges with their ground state (8 atoms, 180 k-points, further k-points of its own for the field's response): 65 s on 16 vCPUs (AMD EPYC).", "pydefect, finite-size charge corrections, 19 runs: 2 to 3 s each on 4 vCPUs (AMD EPYC), summing to 39 s.", "Its runs, timed or not, include those on the perfect crystal, and any on an element, but not those behind its hull of competing phases."]}}